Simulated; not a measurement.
{"film": "NiAl", "face": "NiAl(110)", "precursor": "Ni(Me-amd)2", "co_reactants": ["Al(CH3)3", "H2"], "abbreviations": {"HMe-amd": "N,N'-dimethylacetamidine, C4H10N2", "Me-amd": "N,N'-dimethylacetamidinate, C4H9N2"}, "about": "A calculated cycle of thermal atomic layer deposition (ALD), in growth on one face of the film itself, so it says nothing of nucleation on another material. Its values are calculated, and use a measurement only where they say so. The precursor and the process may never have been tried, and volatility wasn't calculated. * marks an adsorbed species, (g) a gas and (s) a solid. Formulas show which atoms are joined, and no multiple bonds.", "caveat": "In rev-vdW-DF2's tests of this slab with Cl, CO and an adatom, a finer k-mesh than the energies' moved an energy of adsorption by up to 0.02 eV (1.2%), a wider cell (where the site was the same) by 0.01 eV (1.1%), and more held layers by 0.04 eV (2.9%), where the percentages are of those energies' mean size.", "series": ["Thermal ALD on NiAl(110) with Al(CH3)3 and then H2, in which the metal's precursor changes", "Thermal ALD on NiAl(110) from Ni(Me-amd)2, in which the co-reactant changes", "Thermal ALD from Ni(Me-amd)2 and Al(CH3)3 and then H2, in which the film or its face changes"], "conditions": "Ni(Me-amd)2 at 10 Pa for 2 s, then Al(CH3)3 at 100 Pa for 10 s, then H2 at 100 Pa for 10 s, each followed by 5 s in vacuum. Single Al(CH3)3 units are in equilibrium with larger molecules, which are taken to land as such units with no barrier.", "method": {"slab": "The slab was cut from the crystal at rev-vdW-DF2's lattice (a = 2.881 Å), and is 6.2 Å thick, with its lowest 50% of atoms held and Al and Ni outermost. In rev-vdW-DF2 it had the lowest surface energy of 8 endings of 5 low-index faces that aren't polar, each in its smallest cell, at chemical potentials midway between those of the film's equilibria with its two neighbouring solids.", "dft": "Plane-wave PAW DFT in our DFT code. Each adsorbed fragment and each step was calculated alone on a slab about 11 to 14 Å wide. Learned potentials proposed poses and paths, and rev-vdW-DF2 gave the structures and the adsorbates' harmonic vibrations. r²SCAN+rVV10, optB88-vdW and RPBE are single points on those. optB88-vdW is close kin to rev-vdW-DF2, so their agreement shows little. RPBE has no dispersion, and can leave a molecule unbound on those structures, which acts as a false barrier to its landing, so its kinetics means little for bulky precursors.", "network": "The steps were listed by rule: the loss of each ligand, the scissions of small fragments, chosen transfers of H and of ligands, and the ways to volatile products. A step outside that list may be faster. A metal complex or silane that any of our cycles doses is taken only in the pose in which it lands, even where a step makes it on the face. Some have a form that is lower by 0.2 to about 2 eV, so such a step can be far too slow. A larger ligand breaks down only by the one or two routes that a rough search with the learned potential PET-MAD found easiest, and takes H in one order. That choice matters: for one Ru precursor, adding other cycles' carbon fragments cut the growth 7 to 600 times, and the precursor's own deposition thousands of times. The co-reactant by itself runs on all this cycle's steps, which depend on the precursor's ligands, so its own deposit, and whether growth counts as self-limited, can differ greatly between cycles on one face.", "rates": "Harmonic transition-state theory, on the adsorbates' own modes less a saddle's lowest, with those under 50 cm⁻¹ raised to that, and ideal gases with their full entropy. There's no tunnelling, and equivalent paths count once. Diffusion and a molecule's landing in its adsorbed state are assumed to have no barrier. An atom joins or leaves a solid, with no barrier, as a bare adatom. On a flat face a lone one usually lies well above the solid, so the last ligand may leave more easily at a real step or island. A metal atom can also do so with one of the face's O, as at a kink, and in a further run with one halogen. Either can give etching, which may or may not be real. Where DFT's layers of a compound film's own elements, or of Al or Zn, gather into islands, atoms also pass straight between those and the solids, which can speed etching as well as growth, though a step's values are a lone adatom's. Other atoms first have to leave theirs.", "simulation": "Our own mean-field rate equations, with 15 sites a nm² and nothing fitted to measurements, ran from the clean face for up to 100 cycles. Residues can go on building up for thousands, so even a growth that isn't marked as still changing may later fall, or stop. By-products never return, one with a metal, Si or B but no C or H leaves no faster than its vapour pressure in that functional allows (where it isn't also a reactant, and the calculated solids and 100 Pa of O2 can make it up; RPBE's is often many powers of ten above the others', and can give false etching), and the face keeps its structure. In a cycle, residues stay on top and block the face, and a solid that their chemical potentials favour is only noted. The precursor was also run by itself, on the steps that all its cycles on this face share, and once more with its metal's carbides, nitrides, oxides and phosphides free to grow and one atomic layer of the film within reach. Any carbon of its own can also become graphite, with no barrier, in a third such run, and in no other. In those three its own O, and its N except on a nitride, are crowded as its other fragments are. No other solid has a surface of its own, so the model can miss the growth of an oxide that ends a real window. The cycles ended sooner only where they repeated exactly, or were very slow to integrate. Any others are marked as still changing if their deposit varied by over 5% plus 0.005 atoms a nm² in the last 30, unless they swing. A swing's mean can depend on the time steps. The metal and each calculated compound of the film's two elements can grow, with no barrier to nucleation or to mixing, though a bare metal atom reaches a compound only through its pure solid, and one atomic layer of the earlier film can react in each cycle, or in the whole of a reactant's run by itself. Many windows rest on that depth. Bare foreign adatoms that are under 1e-20 a site name no solid, unless the face also holds islands of them, or bare carbon chains.", "crowding": "A fragment's binding weakens as in DFT's layers of it, or of one with the same two or more atoms other than H, and steeply beyond the densest, which a small cell can make too sharp for a large ligand. Any other, and NH3, is raised by the layer's spreading pressure times its van der Waals footprint, and if it's volatile by at most its binding. Any attraction in DFT's layers is left out, unless single atoms gather into islands. A gas with a calculated vapour pressure counts as volatile above 1e-4 Pa, a sharp switch that can itself start or stop the growth. Only this cycle's own layers lend their curves, so another cycle on this face may crowd the same fragment differently. A molecule that may lie on top of the layer takes almost no room, so one that evaporates slowly can pile up past a layer. A metal complex's saddle is raised as its reactants are, and any other by the mean of its two sides. There are no hydrogen bonds between unlike species, so NH3 and H2O are hindered too much. In 5678 of our rev-vdW-DF2 calculations of a fragment or a saddle in a layer of another, made after this rule was chosen, the mean rise was 0.52 eV, and 0.80 eV by this rule, whose mean error was 0.50 eV (77% of the rises' mean size). 40% of those layers were of O, CO, Cl or F, and 75% on pure metals. A full layer can jam, since a step's products need their whole size in it, which can give a false lack of growth. Growth can be very sensitive to those sizes: making one residue 7% smaller cut one cycle's a hundredfold, and giving fragments that differ only in H their own sizes, in place of one, moved some onsets by over 200 K, in several functionals alike. The model also assumes that H crowds only H, that bare metal atoms crowd only each other, that a co-reactant's own O, N, halogen, Si, B, Al or Zn species crowd only each other (but for O beside a halide or oxide precursor), and that all the rest crowd each other. In DFT's layers those groups do crowd each other. The assumption stands in for a real layer's defects and for reactions on top of it, so the groups' amounts can add up to more than a real face holds. One further run has a single group. Where a layer was calculated in two cells, and its lone fragment binds more strongly in the wider one than in the narrower, that gain is left out, as is any smaller repulsion."}, "checks_against_measurements": ["This model missed our pass mark against published processes (70% of each outcome right, and temperatures within 50 K, better than guessing their median and 75% in order). So did an earlier version, whose cases guided its changes. It ran at its own doses, on flat faces, and is fitted to no case, but wasn't built blind to any. Growth counted, self-limited or not, at any temperature that the paper tried, unless one foreign solid stayed favoured. The figures are rev-vdW-DF2's. Its new cases are too few for a pass. Of 6 processes that grew the metal, it grew it in 3, but all of those are just old cases with one more dose. In 6 that grew an oxide or a nitride, it grew no metal, but nothing else either. For 7 precursors, its temperatures of decomposition were a mean 219 K from the published ones (42% of the absolute temperature; +162 K with its sign), or 120 K (23%; +40 K) if their carbon can become graphite, against 85 K for guessing their median. Many of the published ones are only upper bounds, and one is disputed. On the old cases, which are no test of the changes, it grew the metal in 19 of the 24 that did (RPBE in 4, and rev-vdW-DF2 in 2 if every adsorbate crowds every other), and wrongly in 3 of the 11 that didn't. It was off by 78 K (16%; +58 K) in 18 lowest reported temperatures of growth, against 47 K for guessing, and by 267 K (50%; +255 K) in 8 of decomposition, or 126 K (24%; +37 K) with graphite, against 86 K. Temperatures outside 50 to 650 °C count as those ends, and without graphite 9 of the 15 precursors didn't decompose below 650 °C. Most of the processes that grew the metal burn the ligands of Ru, Rh or Ir, and none confirms the model's growth from a chloride, or of a silicide or an aluminide.", "Against the tabulated enthalpies of 26 whole reactions of 12 precursors (halides, carbonyls and RuO₄), for each molecule of precursor, the mean absolute error was 1.57 eV (47% of the mean size) in rev-vdW-DF2, 1.59 (47%) in r²SCAN+rVV10, 1.94 (57%) in optB88-vdW and 1.76 (52%) in RPBE. Every one was too far uphill in every method, so the methods' spread doesn't show this error. VASP repeated three of them in all but RPBE, and was a further 0.05 to 0.36 eV uphill (2% to 13% of the error). In rev-vdW-DF2, 93 differences between them of over 0.3 eV (5.1 on average) were 15% off, and 95% had the right sign. So rev-vdW-DF2 missed our pass mark (0.5 eV and 15%). For 3 that burn two precursors' ligands, the mean absolute error was 5.53 eV (8.9% of the mean size) in rev-vdW-DF2, 4.46 (7.1%) in r²SCAN+rVV10, 5.67 (9.1%) in optB88-vdW and 4.88 (7.8%) in RPBE. So rev-vdW-DF2 missed our pass mark (the same).", "Against 15 barriers of small molecules on Ru, Rh, Ir and NiAl, derived from measurements (three are those of functionals that match molecular beams, one of them RPBE), the mean absolute error was 0.41 eV (46% of the mean size) in rev-vdW-DF2, 0.50 (55%) in r²SCAN+rVV10, 0.35 (39%) in optB88-vdW and 0.16 (18%) in RPBE. On average rev-vdW-DF2 put the 7 from the gas 0.56 eV (77%) too low, the 5 splittings on the surface 0.29 eV (31%) too low and the 3 recombinations 0.28 eV (22%) too high. In rev-vdW-DF2, 29 differences between them of over 0.2 eV (0.87 on average) were 58% off, and 86% had the right sign. So rev-vdW-DF2 missed our pass mark (0.2 eV and 25%, with differences under 50% off and 85% right in sign). RPBE met it. Trends between faces are barely tested. No measured case had a halogen, a precursor or a large ligand, or was on Mo or a silicide.", "Against 9 binding energies of H, O and small molecules on Ru, Rh and Ir, derived from measurements, the mean absolute error was 0.33 eV (29% of the mean size) in rev-vdW-DF2, 0.49 (43%) in r²SCAN+rVV10, 0.33 (29%) in optB88-vdW and 0.29 (25%) in RPBE. In rev-vdW-DF2, all of them were too strong. RPBE's error is mostly that of NH₃ and two alkanes, which it binds too weakly or not at all. In rev-vdW-DF2, 7 differences between them of over 0.2 eV (0.61 on average) were 25% off, and 100% had the right sign. So rev-vdW-DF2 missed our pass mark (0.2 eV and 25%, with differences under 50% off and 85% right in sign). Trends between faces are barely tested. No measured case had a halogen, a precursor or a large ligand, or was on Mo or a compound."], "this_network": {"fragments": 62, "steps": {"with a saddle": 98}, "layers": 15}, "how_steps_are_given": "Each functional's list is the reaction energy and the barrier (electronic, in eV), and log10 of the rate constant per second at 200, 300 and 400 °C. All are for the bare face, and count from reactants that lie apart, so crowding changes them. A rate is the constant times each reactant's coverage, and a landing's is for one site at its dose's pressure. The bonds and the prefactor are rev-vdW-DF2's, and the prefactor goes with the electronic barrier at 300 °C. The lists of fastest steps rank only scissions, chosen transfers and desorption, and not additions or most other reverse steps, which may be faster.", "cycle": {"simulation": "rev-vdW-DF2's at 75 °C", "outcome": "self-limited growth, off the film's composition, with solid C favoured", "its last cycle's balance for each Ni atom, to two figures, without traces but with side reactions, which an endless supply of gas can make huge": "Ni(Me-amd)2(g) + 1.4 Al(CH3)3(g) → Ni(s) + 1.4 Al(Me-amd)(CH3)2(g) + 0.3 HMe-amd(g) + 0.16 CH3NC(CH3)NCH2(g) + 0.12 CH3CHNCH3(g) + 0.077 CH2NH(g) + 0.48 C2H2(g) + 0.71 H2(g) + 0.37 CH4(g)", "route": "One closed route along that cycle's net flows, for one unit of Ni. Others run beside it, so its net reaction needn't be the balance. On balance this route takes up no H2.", "net": {"reaction": "Ni(Me-amd)2(g) + 2 Al(CH3)3(g) → Ni(s) + 2 Al(Me-amd)(CH3)2(g) + 1/3 C2H2(g) + 4/3 CH4(g)", "electronic energy, and free energy at 200, 300 and 400 °C with each gas at 1 bar, in eV": {"rev-vdW-DF2": [-3.78, -3.9, -3.93, -3.96], "r²SCAN+rVV10": [-3.91, -4.03, -4.06, -4.09], "optB88-vdW": [-3.79, -3.91, -3.95, -3.98], "RPBE": [-3.51, -3.64, -3.67, -3.7]}, "agreement": "The functionals agree on the sign at 300 °C, where they differ by up to 0.39 eV, or 10% of its mean size.", "by_other_methods": {"about": "Enthalpy at 298 K, partly from measurement. The gases and the solid's free atoms are in each method, in Gaussians, with rev-vdW-DF2's vibrations. The atoms condense by their elements' measured enthalpies of sublimation (CRC Handbook, 2000), and a compound forms from its elements in rev-vdW-DF2. It has no spin–orbit coupling, whose lowering of a heavy atom would put deposition further downhill. No rate or simulation uses it. Against the tabulated enthalpies of 12 reductions of gaseous halides and oxides by H₂, the mean absolute error was 0.46 eV (20% of the mean size) in ωB97M-V, 0.55 (23%) in ωB97M(2) and 0.35 (15%) in CCSD(T). So ωB97M-V missed our pass mark (0.5 eV and 15%). On the 26 reactions by which the slabs' methods were checked, the mean absolute error was 0.72 eV (21% of the mean size) in ωB97M-V, 0.85 (25%) in ωB97M(2) and 0.32 (9.4%) in CCSD(T). On the 3 that burn ligands, the mean absolute error was 1.68 eV (2.7% of the mean size) in ωB97M-V, 1.68 (2.7%) in ωB97M(2) and 0.32 (2.1%) in CCSD(T) (on the 1 that gave a value). No scored case had Rh or Ir. The double hybrid ωB97M(2) can break down on Ni and Co complexes: it gives 4.0 eV for Ni(CO)4 → Ni + 4 CO, over twice CCSD(T)'s 1.9. No scored case had Co.", "enthalpy_at_25_°C_eV": {"CCSD(T)": -3.58, "ωB97M-V": -4.12, "ωB97M(2)": -3.2}}}, "doses": [{"dose": "Ni(Me-amd)2", "sum": "Ni(Me-amd)2(g) + 1/3 C2H2* → Ni(s) + 2 Me-amd* + 1/3 C2H2(g)", "steps": [{"step": "Ni(Me-amd)2(g) → Ni(Me-amd)2*", "rev-vdW-DF2": [-3.33, 0.0, 3.7, 3.7, 3.7], "r²SCAN+rVV10": [-3.45, 0.0, 3.7, 3.7, 3.7], "optB88-vdW": [-3.51, 0.0, 3.7, 3.7, 3.7], "RPBE": [-0.98, 0.0, 3.7, 3.2, 2.1]}, {"step": "Ni(Me-amd)2* → Ni(Me-amd)* + Me-amd*", "rev-vdW-DF2": [-0.01, 0.42, 8.2, 9.0, 9.5], "r²SCAN+rVV10": [0.05, 0.49, 7.5, 8.4, 9.0], "optB88-vdW": [-0.05, 0.39, 8.6, 9.3, 9.8], "RPBE": [-0.51, 0.38, 8.7, 9.4, 9.9], "bonds_at_the_saddle": "Ni–N 3.11 Å", "log10_prefactor": 12.7}, {"step": "Ni(Me-amd)* → Ni* + Me-amd*", "rev-vdW-DF2": [0.23, 0.43, 7.6, 8.4, 9.0], "r²SCAN+rVV10": [0.32, 0.49, 7.1, 8.0, 8.6], "optB88-vdW": [0.21, 0.44, 7.5, 8.4, 8.9], "RPBE": [0.38, 0.78, 3.9, 5.4, 6.4], "bonds_at_the_saddle": "Ni–N 3.21 Å", "log10_prefactor": 12.2}, {"step": "C2H2* → C2H2(g)", "times": "1/3", "rev-vdW-DF2": [2.15, 2.15, -5.3, -1.4, 1.3], "r²SCAN+rVV10": [2.46, 2.46, -8.5, -4.1, -1.0], "optB88-vdW": [2.06, 2.06, -4.3, -0.6, 2.0], "RPBE": [1.46, 1.46, 2.0, 4.6, 6.5], "log10_prefactor": 17.5}, {"step": "Ni* → Ni(s)", "reaction_energy_eV": {"rev-vdW-DF2": -0.96, "r²SCAN+rVV10": -1.2, "optB88-vdW": -0.92, "RPBE": -0.87}}]}, {"dose": "Al(CH3)3", "sum": "2 Al(CH3)3(g) + 2 Me-amd* → 2 Al(Me-amd)(CH3)2(g) + 4/3 CH4(g) + 1/3 C2H2*", "steps": [{"step": "Al(CH3)3(g) → Al(CH3)3*", "times": "2", "rev-vdW-DF2": [-0.91, 0.0, 5.0, 4.9, 4.9], "r²SCAN+rVV10": [-1.08, 0.0, 5.0, 4.9, 4.9], "optB88-vdW": [-0.93, 0.0, 5.0, 4.9, 4.9], "RPBE": [0.05, 0.05, -0.9, -0.6, -0.3]}, {"step": "Al(CH3)3* → Al(CH3)2* + CH3*", "times": "2", "rev-vdW-DF2": [-0.11, 0.13, 11.9, 12.1, 12.2], "r²SCAN+rVV10": [-0.26, 0.06, 12.5, 12.6, 12.7], "optB88-vdW": [0.0, 0.21, 11.0, 11.4, 11.6], "RPBE": [-0.08, 0.19, 11.2, 11.6, 11.8], "bonds_at_the_saddle": "Al–C 2.90 Å", "log10_prefactor": 13.2}, {"step": "Al(CH3)2* + Me-amd* → Al(Me-amd)(CH3)2*", "times": "2", "rev-vdW-DF2": [-0.18, 0.14, 9.3, 9.6, 9.8], "r²SCAN+rVV10": [-0.17, 0.12, 9.6, 9.8, 9.9], "optB88-vdW": [-0.22, 0.14, 9.3, 9.6, 9.8], "RPBE": [0.17, 0.47, 5.8, 6.7, 7.3], "bonds_at_the_saddle": "Al–N 2.99 Å", "log10_prefactor": 10.8}, {"step": "Al(Me-amd)(CH3)2* → Al(Me-amd)(CH3)2(g)", "times": "2", "rev-vdW-DF2": [1.38, 1.38, 7.0, 9.3, 11.0], "r²SCAN+rVV10": [1.54, 1.54, 5.2, 7.9, 9.7], "optB88-vdW": [1.47, 1.47, 5.9, 8.5, 10.3], "RPBE": [-0.41, 0.0, 13.0, 13.1, 13.1], "log10_prefactor": 21.4}, {"step": "CH3* → CH2* + H*", "times": "2/3", "rev-vdW-DF2": [0.4, 0.87, 5.1, 6.5, 7.5], "r²SCAN+rVV10": [0.36, 0.89, 5.0, 6.4, 7.5], "optB88-vdW": [0.43, 0.92, 4.6, 6.1, 7.2], "RPBE": [0.53, 0.96, 4.2, 5.8, 6.9], "bonds_at_the_saddle": "C–H 1.88 Å", "log10_prefactor": 14.2}, {"step": "CH2* → CH* + H*", "times": "2/3", "rev-vdW-DF2": [-0.35, 0.29, 10.6, 11.1, 11.4], "r²SCAN+rVV10": [-0.42, 0.27, 10.8, 11.2, 11.5], "optB88-vdW": [-0.31, 0.34, 10.1, 10.6, 11.0], "RPBE": [-0.32, 0.3, 10.5, 11.0, 11.3], "bonds_at_the_saddle": "C–H 1.61 Å", "log10_prefactor": 13.6}, {"step": "CH3* + H* → CH4*", "times": "4/3", "rev-vdW-DF2": [-0.58, 0.78, 5.3, 6.8, 7.9], "r²SCAN+rVV10": [-0.33, 0.97, 3.2, 5.1, 6.5], "optB88-vdW": [-0.72, 0.74, 5.7, 7.1, 8.2], "RPBE": [-1.03, 0.64, 6.8, 8.1, 9.0], "bonds_at_the_saddle": "C–H 1.61 Å", "log10_prefactor": 13.7}, {"step": "CH4* → CH4(g)", "times": "4/3", "rev-vdW-DF2": [0.11, 0.11, 11.7, 11.7, 11.7], "r²SCAN+rVV10": [0.12, 0.12, 11.6, 11.6, 11.6], "optB88-vdW": [0.15, 0.15, 11.3, 11.4, 11.4], "RPBE": [-0.05, 0.0, 13.0, 13.1, 12.9], "log10_prefactor": 12.7}, {"step": "2 CH* → C2H2*", "times": "1/3", "rev-vdW-DF2": [-0.52, 0.97, 2.6, 4.4, 5.7], "r²SCAN+rVV10": [-0.52, 1.05, 1.7, 3.7, 5.1], "optB88-vdW": [-0.5, 0.96, 2.7, 4.5, 5.8], "RPBE": [-0.55, 0.98, 2.5, 4.3, 5.6], "bonds_at_the_saddle": "C–C 2.20 Å", "log10_prefactor": 13.0}]}]}, "competing_reactions": {"fastest_steps_of_each_reactant_and_ligand": {"Ni(Me-amd)2*": [{"step": "Ni(Me-amd)2* → Ni(Me-amd)* + Me-amd*", "values": "as above"}, {"step": "Ni(Me-amd)2* → Ni(CH3NC(CH3)NCH2)(Me-amd)* + H*", "rev-vdW-DF2": [0.32, 1.11, 1.9, 3.7, 5.0], "r²SCAN+rVV10": [0.07, 0.97, 3.4, 4.9, 6.0], "optB88-vdW": [0.48, 1.26, 0.3, 2.3, 3.8], "RPBE": [0.88, 1.54, -2.7, -0.1, 1.7], "bonds_at_the_saddle": "C–H 1.58 Å", "log10_prefactor": 13.4}, {"step": "Ni(Me-amd)2* + H* → Ni(Me-amd)* + HMe-amd*", "note": "Its top is the highest of several saddles.", "rev-vdW-DF2": [0.32, 1.16, 0.4, 2.4, 3.9], "r²SCAN+rVV10": [0.37, 1.25, -0.6, 1.7, 3.3], "optB88-vdW": [0.34, 1.24, -0.5, 1.7, 3.3], "RPBE": [0.22, 1.4, -2.2, 0.3, 2.1], "bonds_at_the_saddle": "Ni–N 1.98 Å, N–H 1.42 Å", "log10_prefactor": 12.6}, {"step": "Ni(Me-amd)2* → Ni(Me-amd)2(g)", "rev-vdW-DF2": [3.33, 3.33, -13.2, -7.2, -3.0], "r²SCAN+rVV10": [3.45, 3.45, -14.4, -8.2, -3.8], "optB88-vdW": [3.51, 3.51, -15.0, -8.7, -4.3], "RPBE": [0.98, 0.98, 11.9, 13.1, 13.1], "log10_prefactor": 22.1}], "Al(CH3)3*": [{"step": "Al(CH3)3* → Al(CH3)2* + CH3*", "values": "as above"}, {"step": "Al(CH3)3* → Al(CH3)3(g)", "rev-vdW-DF2": [0.91, 0.91, 8.6, 10.2, 11.2], "r²SCAN+rVV10": [1.08, 1.08, 6.8, 8.6, 9.9], "optB88-vdW": [0.93, 0.93, 8.4, 10.0, 11.0], "RPBE": [-0.05, 0.0, 13.0, 13.1, 13.1], "log10_prefactor": 18.2}], "H2*": [{"step": "H2* → H2(g)", "rev-vdW-DF2": [0.04, 0.04, 11.8, 11.7, 11.6], "r²SCAN+rVV10": [0.04, 0.04, 11.8, 11.7, 11.6], "optB88-vdW": [0.05, 0.05, 11.6, 11.6, 11.5], "RPBE": [-0.01, 0.0, 12.3, 12.1, 11.9], "log10_prefactor": 12.0}, {"step": "H2* → 2 H*", "note": "Its top is the highest of several saddles.", "rev-vdW-DF2": [-0.57, 0.21, 8.8, 9.0, 9.2], "r²SCAN+rVV10": [-0.86, 0.01, 10.9, 10.8, 10.7], "optB88-vdW": [-0.44, 0.33, 7.5, 8.0, 8.3], "RPBE": [-0.36, 0.38, 6.9, 7.5, 7.9], "bonds_at_the_saddle": "H–H 1.26 Å", "log10_prefactor": 10.9}], "Me-amd*": [{"step": "Me-amd* → CH3NC(CH3)NCH2* + H*", "rev-vdW-DF2": [0.25, 1.07, 2.5, 4.3, 5.5], "r²SCAN+rVV10": [0.05, 0.94, 4.0, 5.5, 6.5], "optB88-vdW": [0.39, 1.22, 1.0, 3.0, 4.4], "RPBE": [0.58, 1.4, -0.9, 1.4, 3.1], "bonds_at_the_saddle": "C–H 1.57 Å", "log10_prefactor": 13.7}], "CH3*": [{"step": "CH3* → CH2* + H*", "values": "as above"}, {"step": "CH3* → CH3(g)", "rev-vdW-DF2": [1.69, 1.69, -0.5, 2.4, 4.4], "r²SCAN+rVV10": [1.69, 1.69, -0.6, 2.4, 4.4], "optB88-vdW": [1.59, 1.59, 0.5, 3.3, 5.2], "RPBE": [1.12, 1.12, 5.5, 7.4, 8.7], "log10_prefactor": 17.2}]}, "the_precursor_alone": {"about": "One dose and purge of the precursor on the clean face at 400 °C, in rev-vdW-DF2's simulation.", "gases_given_off_less_taken_up_per_nm2": {"CH3NC(CH3)NCH2(g)": 9600, "H2(g)": 7700, "Ni(Me-amd)2(g)": -6400, "HCN(g)": 3000, "CH3NCCH2(g)": 1500, "CH3CHNCH3(g)": 1500, "HMe-amd(g)": 300}, "left_on_each_nm2": {"CN*": 4.9, "Ni*": 1.7, "N*": 0.22}, "one_of_its_routes": "Ni(Me-amd)2(g) → Ni(s) + 2 CH3NC(CH3)NCH2(g) + H2(g)", "steps": [{"step": "Ni(Me-amd)2(g) → Ni(Me-amd)2*", "values": "as above"}, {"step": "Ni(Me-amd)2* → Ni(Me-amd)* + Me-amd*", "values": "as above"}, {"step": "Ni(Me-amd)* → Ni* + Me-amd*", "values": "as above"}, {"step": "Me-amd* → CH3NC(CH3)NCH2* + H*", "times": "2", "values": "as above"}, {"step": "CH3NC(CH3)NCH2* → CH3NC(CH3)NCH2(g)", "times": "2", "rev-vdW-DF2": [2.4, 2.4, -5.7, -1.4, 1.6], "r²SCAN+rVV10": [2.71, 2.71, -9.0, -4.2, -0.7], "optB88-vdW": [2.41, 2.41, -5.8, -1.5, 1.5], "RPBE": [0.96, 0.96, 9.6, 11.2, 12.4], "log10_prefactor": 19.7}, {"step": "2 H* → H2*", "note": "Its top is the highest of several saddles.", "rev-vdW-DF2": [0.57, 0.78, 5.4, 6.9, 7.9], "r²SCAN+rVV10": [0.86, 0.87, 4.4, 6.1, 7.3], "optB88-vdW": [0.44, 0.78, 5.5, 7.0, 8.0], "RPBE": [0.36, 0.74, 5.8, 7.3, 8.3], "bonds_at_the_saddle": "H–H 1.26 Å", "log10_prefactor": 13.8}, {"step": "H2* → H2(g)", "values": "as above"}, {"step": "Ni* → Ni(s)", "values": "as above"}]}, "by_thermodynamics": {"about": "Each reactant's most favourable overall reaction by itself or with the film, whatever its rate, among the calculated solids and this network's gases, by rev-vdW-DF2's free energy at 300 °C.", "Ni(Me-amd)2": {"reaction": "23/2 NiAl(s) + Ni(Me-amd)2(g) → 5/2 Ni5Al3(s) + 4 AlN(s) + 7/2 C(s) + 9/2 CH4(g)", "electronic energy, and free energy at 200, 300 and 400 °C with each gas at 1 bar, in eV": {"rev-vdW-DF2": [-12.3, -13.9, -14.15, -14.4], "r²SCAN+rVV10": [-12.71, -14.31, -14.57, -14.81], "optB88-vdW": [-13.36, -14.96, -15.22, -15.46], "RPBE": [-10.34, -11.93, -12.19, -12.44]}, "agreement": "The functionals agree on the sign at 300 °C, where they differ by up to 3.03 eV, or 22% of its mean size."}, "Al(CH3)3": {"reaction": "2 NiAl(s) + Al(CH3)3(g) → Ni2Al3(s) + 3/4 C(s) + 9/4 CH4(g)", "electronic energy, and free energy at 200, 300 and 400 °C with each gas at 1 bar, in eV": {"rev-vdW-DF2": [-1.76, -2.04, -2.1, -2.16], "r²SCAN+rVV10": [-1.78, -2.06, -2.12, -2.18], "optB88-vdW": [-1.71, -1.98, -2.04, -2.1], "RPBE": [-1.58, -1.86, -1.92, -1.98]}, "agreement": "The functionals agree on the sign at 300 °C, where they differ by up to 0.20 eV, or 10% of its mean size."}, "H2": "none"}, "decomposition_in_the_gas": {"method": "Single points in Gaussian bases in our DFT code, on PBE0-D3(BJ) structures, for the single steps that a search with the learned potential OrbMol-v2 found likeliest. Saddles have transition-state theory's rates, and bonds that break without one a ceiling, from rejoining at every collision. The rates are for 10 Pa of the vapour in 100 Pa of N2, and are forward ones alone, so less is lost where the products rejoin. Surfaces, chains and routes of several steps aren't counted, and can be far faster. Against 5 measured rates of silanes' and aluminium alkyls' eliminations at high pressure, the rates were off by a mean factor of 18.1 in ωB97M-V, 19.8 in PBE0-D3(BJ) and 86.0 in r²SCAN-D4. As free-energy barriers, in ωB97M-V, 8 differences between them of over 0.2 eV (0.68 on average) were 29% off, and 100% had the right sign. So ωB97M-V missed our pass mark (tenfold, with differences under 50% off and 85% right in sign). No transition metal's rate was checked, nor the slowing at low pressure. These rates aren't in the simulation.", "Ni(Me-amd)2": {"fastest_at_400_°C": "Ni(Me-amd)2 → NiH(Me-amd) + CH3NC(CH3)NCH2", "doubts": ["Some of these results are doubtful; see the notes after them."], "log10 of a ceiling on the calculated channels' forward rate per second at 200, 300 and 400 °C": {"ωB97M-V": [-7.4, -2.3, 1.3], "PBE0-D3(BJ)": [-8.8, -3.4, 0.4], "r²SCAN-D4": [-7.5, -3.5, -0.3], "ωB97M(2)": [-10.5, -4.7, -1.8], "CCSD(T)": [-9.3, -5.1, -1.8]}, "notes_on_the_results": {"doubts": ["The fastest channel, Ni(Me-amd)2 → NiH(Me-amd) + CH3NC(CH3)NCH2, needs a change of spin, so its real rate may be lower by many powers of ten.", "ωB97M-V's energy of Ni(Me-amd)2 → NiH(Me-amd) + CH3NC(CH3)NCH2 is 43 kJ/mol below CCSD(T)'s 326 (both electronic), so the main value is unsure.", "The energy of Ni(Me-amd)2 → NiH(Me-amd) + CH3NC(CH3)NCH2 by ωB97M(2) lies 43 kJ/mol outside the other functionals' 283 to 305 (all electronic). Either side may be wrong."]}}, "Al(CH3)3": {"fastest_at_400_°C": "Al(CH3)3 → Al(CH3)2 + CH3", "log10 of a ceiling on the calculated channels' forward rate per second at 200, 300 and 400 °C": {"ωB97M-V": [-21.6, -14.8, -9.9], "PBE0-D3(BJ)": [-18.9, -12.6, -8.1], "r²SCAN-D4": [-17.6, -11.4, -7.1], "ωB97M(2)": [-21.1, -14.3, -9.6], "CCSD(T)": [-20.3, -13.7, -9.0]}}, "H2": {"fastest_at_400_°C": "H2 → 2 H", "log10 of a ceiling on the calculated channels' forward rate per second at 200, 300 and 400 °C": {"ωB97M-V": [-39.8, -31.6, -25.8], "PBE0-D3(BJ)": [-38.0, -30.1, -24.5], "r²SCAN-D4": [-39.4, -31.3, -25.6], "ωB97M(2)": [-39.8, -31.6, -25.8], "CCSD(T)": [-40.2, -31.9, -26.1]}}}}, "simulated_growth": {"about": "Simulated every 25 °C. Growth is the metal's atoms a nm² in the last cycle, and counts from 0.15. It's unlimited, as in chemical vapour deposition, if it's over 30 or if a dose of the precursor by itself still deposits over a quarter as much after 200 to 1,900 s of it, on the shared steps, which lack any traps or routes that this cycle's add. That deposit may then still be changing, by tenfold or more. What one reactant deposits otherwise is named at about that share, and etching is a net loss of the metal. Such rates assume an endless supply of gas. Self-limited growth needn't be saturated, since the cycle may clear the residues that stop a reactant by itself. A window is where growth is self-limited, the metal's share of the deposit is within 9 at.% of the film's, the precursor doesn't go on depositing with its residues, and no foreign solid is named. One is named only if it's favoured at the end of every dose (in unlimited growth, of the precursor's), among the elements and the incomplete set of compounds, nearly all binary, that were calculated. The face also has to hold over one atom a nm² of each of its foreign elements, even if only in whole ligands, so a solid may be favoured within a window too. Of several, the one that gains most for each of its atoms is named, though another may be more stable. Wherever growth passed those tests as self-limited, up to five cycles were also run with the precursor's dose 100 times as long, and likewise with that of any co-reactant with Al or Zn. The precursor's part of a deposit is its metal, and that co-reactant's is all the rest. Unless that part was then under 4.5 atoms a nm², or under 7.5 times the usual growth, whole runs followed with the dose 10 and 100 times as long, and one that swings gives its mean. A rise from one length to the next is steep if each usual dose's length adds over 0.15 atoms a nm², and over a quarter of the usual growth. Growth doesn't count as self-limited where that part passes 45 atoms a nm² (80 for the precursor on a metal, with a co-reactant of Si or B, or with one of Al or Zn where the precursor alone deposits under 0.15) with or after a steep rise, even if it then levels off. Where the hundredfold dose gave under 45, but over 13.5 and over 22.5 times the usual growth, a dose 1,000 times as long was run too, which counts only if its own rise is steep. All those runs start from the clean face, which a longer dose can poison sooner, so a rise can be missed. The amounts are given up to 400 °C, and not for the further runs. All four functionals put every checked deposition from a halide, a carbonyl or RuO4 too far uphill, by about half of its enthalpy's mean size, so a lack of growth, or etching, may be false even where they agree.", "doubt": "Any metal from the precursor by itself grows at this compound face's rates, though it would soon cover the face, so such growth may be false. As the precursor lands, a ligand already lets go of much of its hold on the metal, so its binding includes that, and its first barriers aren't those of the whole molecule. Whether a search finds such a form is partly chance, and can make similar precursors' binding differ by over 2 eV. The precursor's carbon has no sink in the model's main runs, so any that stays shuts the face, and limits the growth by assumption. A lack of deposition by the precursor alone, or a window's upper end, is therefore no sign that it's stable. In the other limit, if its carbon can also become graphite with no barrier, which may be too easy, the precursor alone first goes on depositing at 75 °C in rev-vdW-DF2. Only bare C atoms and chains become graphite, so any other fragments can jam the face, and delay that by over 100 K.", "rev-vdW-DF2": {"outcomes": {"50 to 75 °C": "self-limited growth, off the film's composition, with solid C favoured", "100 °C": "growth, off the film's composition, with solid C favoured; the deposit rises steeply with a longer dose of Ni(Me-amd)2, to several layers", "125 to 650 °C": "unlimited growth, off the film's composition, with solid C favoured"}, "°C": [100, 150, 200, 250, 300, 350, 400], "Ni in a cycle": [3.6, 38, 850, 4300, 8600, 7800, 6400], "Al in a cycle": [0, 0.15, 2.4, 8.1, 19, 150, 1000], "Ni from the precursor alone, with no sink for its carbon": [0.73, 17, 800, 3800, 6700, 6100, 5500], "Ni from the precursor alone, if its residues can form solids, and its carbon graphite, with no barrier": [0.73, 17, 800, 3800, 6200, 3600, 3200], "atoms from Al(CH3)3 alone, in one dose after a long exposure of the clean face": [0, 0, 0.012, 0.063, 0.47, 0.084, 0.034], "atoms a nm² in a cycle with longer doses of Ni(Me-amd)2": {"50 °C": {"times as long": [1, 10, 100], "Ni": [1.5, 2.7, 7.1]}, "75 °C": {"times as long": [1, 10, 100], "Ni": [1.9, 5.3, 45]}, "100 °C, where a longer dose's amounts are still changing": {"times as long": [1, 10, 100], "Ni": [3.6, 21, 110]}}, "still_changing_in_the_last_cycle": "100 °C", "C left in broken ligands by its first dose": [5.2, 4.1, 4.9, 5.3, 5.4, 5.1, 4.9]}, "r²SCAN+rVV10": {"outcomes": {"50 °C": "self-limited growth, off the film's composition, with solid AlN favoured", "75 to 175 °C": "self-limited growth, off the film's composition, with solid C favoured", "200 °C": "self-limited growth, off the film's composition, with solid AlN favoured", "225 to 275 °C": "self-limited growth, with solid AlN favoured", "300 to 350 °C": "self-limited growth, with solid C favoured", "375 to 400 °C": "unlimited growth, off the film's composition, with solid C favoured", "425 °C": "unlimited growth, off the film's composition, with solid AlN favoured", "450 to 525 °C": "unlimited growth, off the film's composition, with solid C favoured", "550 °C": "unlimited growth, with solid C favoured", "575 to 650 °C": "unlimited growth, off the film's composition, with solid C favoured"}, "°C": [100, 150, 200, 250, 300, 350, 400], "Ni in a cycle": [1.4, 2.2, 3.7, 4.4, 5.0, 5.9, 11], "Al in a cycle": [0, 0.054, 2.3, 4.4, 5.2, 7.9, 22], "Ni from the precursor alone, with no sink for its carbon": [0, 0, 0, 0.013, 0.14, 1.3, 9.9], "Ni from the precursor alone, if its residues can form solids, and its carbon graphite, with no barrier": [0, 0, 0, 0.013, 0.14, 1.3, 9.8], "atoms from Al(CH3)3 alone, in one dose after a long exposure of the clean face": [0, 0, 0, 0, 0.028, 0.19, 0.07], "atoms a nm² in a cycle with longer doses of Ni(Me-amd)2": {"325 °C": {"times as long": [1, 10, 100], "Ni": [5.3, 7.9, 46], "Al": [5.9, 8.2, 9.5]}, "350 °C": {"times as long": [1, 10, 100], "Ni": [5.9, 16, 130], "Al": [7.9, 12, 12]}}, "still_changing_in_the_last_cycle": "50 °C", "C left in broken ligands by its first dose": [6.7, 6.8, 6.8, 6.7, 6.6, 6.5, 6.6]}, "optB88-vdW": {"outcomes": {"50 to 125 °C": "self-limited growth, off the film's composition, with solid C favoured", "150 °C": "growth, off the film's composition, with solid C favoured; the deposit rises steeply with a longer dose of Ni(Me-amd)2, to several layers", "175 to 650 °C": "unlimited growth, off the film's composition, with solid C favoured"}, "°C": [100, 150, 200, 250, 300, 350, 400], "Ni in a cycle": [3.2, 3.6, 27, 720, 5300, 23000, 58000], "Al in a cycle": [0.0081, 0.14, 2.3, 5.5, 21, 180, 780], "Ni from the precursor alone, with no sink for its carbon": [0.13, 0.77, 18, 690, 4900, 19000, 46000], "Ni from the precursor alone, if its residues can form solids, and its carbon graphite, with no barrier": [0.13, 0.77, 19, 690, 4700, 17000, 40000], "atoms from Al(CH3)3 alone, in one dose after a long exposure of the clean face": [0, 0, 0, 0, 0.026, 0.067, 0.043], "atoms a nm² in a cycle with longer doses of Ni(Me-amd)2": {"125 °C": {"times as long": [1, 10, 100], "Ni": [3.3, 7.4, 49], "Al": [0.051, 0.051, 0.053]}, "150 °C, where a longer dose's amounts are still changing": {"times as long": [1, 10, 100], "Ni": [3.6, 20, 200], "Al": [0.14, 0.14, 0.15]}}, "still_changing_in_the_last_cycle": "150 to 175 °C", "C left in broken ligands by its first dose": [0.29, 3.3, 3.5, 3.4, 2.5, 2.0, 1.4]}, "RPBE": {"outcomes": {"50 °C": "self-limited growth, off the film's composition, with solid C favoured", "75 to 125 °C": "no growth of NiAl, with solid C favoured", "150 to 175 °C": "self-limited growth, off the film's composition, with solid C favoured", "200 to 400 °C": "unlimited growth, off the film's composition, with solid C favoured", "425 °C": "unlimited growth, with solid C favoured", "450 to 475 °C": "unlimited growth, with solid AlN favoured", "500 to 625 °C": "unlimited growth, off the film's composition, with solid AlN favoured; the co-reactant by itself, from the clean face, goes on depositing its own metal", "650 °C": "unlimited growth, off the film's composition; the co-reactant by itself, from the clean face, goes on depositing its own metal"}, "°C": [100, 150, 200, 250, 300, 350, 400], "Ni in a cycle": [0.082, 0.15, 0.7, 2.6, 7.1, 4.0, 2.0], "Al in a cycle": [0, 0, 0, 0, 0.0065, 0.12, 1.1], "Ni from the precursor alone, with no sink for its carbon": [0, 0.015, 0.42, 2.5, 7.1, 4.0, 2.0], "Ni from the precursor alone, if its residues can form solids, and its carbon graphite, with no barrier": [0, 0.015, 0.42, 2.5, 7.1, 4.0, 2.0], "atoms from Al(CH3)3 alone, in one dose after a long exposure of the clean face": [0, 0, 0, 0, 0.013, 0.033, 0.061], "atoms a nm² in a cycle with longer doses of Ni(Me-amd)2": {"175 °C": {"times as long": [1, 10, 100], "Ni": [0.42, 0.82, 4.8]}}, "still_changing_in_the_last_cycle": "75 and 150 °C", "C left in broken ligands by its first dose": [0, 0, 0, 0, 0, 0, 0]}, "rev-vdW-DF2, if every adsorbate crowds every other": {"50 °C": "no growth of NiAl, with solid C favoured", "75 to 150 °C": "self-limited growth, off the film's composition, with solid C favoured", "175 °C": "unlimited growth, off the film's composition, with solid C favoured", "200 °C": "growth, off the film's composition, with solid C favoured; the deposit rises steeply with a longer dose of Ni(Me-amd)2, to several layers", "225 to 650 °C": "unlimited growth, off the film's composition, with solid C favoured"}}, "one_simulated_cycle": {"about": "Cycle 100 of rev-vdW-DF2's simulation at 75 °C, on each nm². Only the largest amounts are given.", "doses": [{"dose": "Ni(Me-amd)2", "gases_given_off_less_taken_up": {"Ni(Me-amd)2(g)": -1.9, "C2H2(g)": 0.93, "HMe-amd(g)": 0.58, "Al(Me-amd)(CH3)2(g)": 0.36, "H2(g)": 0.36, "CH3NC(CH3)NCH2(g)": 0.3, "CH3CHNCH3(g)": 0.066}, "left_after_its_purge": {"CH3N*": 2.1, "CN*": 1.8, "Al(Me-amd)(CH3)*": 1.6, "Me-amd*": 0.6, "CH3NC(CH3)NC*": 0.34, "NH*": 0.31}, "change_in_solids": {"Ni(s)": 1.9}}, {"dose": "Al(CH3)3", "gases_given_off_less_taken_up": {"Al(CH3)3(g)": -2.7, "Al(Me-amd)(CH3)2(g)": 2.4, "H2(g)": 1.7, "CH4(g)": 0.7, "CH3CHNCH3(g)": 0.15, "[Al(CH3)3]2(g)": -0.068, "C2H4(g)": 0.053}, "left_after_its_purge": {"CH3N*": 1.9, "CN*": 1.9, "Al(CH3)*": 1.8, "C2H2*": 1.1, "Al(CH3)2*": 0.48, "CH2N*": 0.31}, "change_in_solids": {}}, {"dose": "H2", "gases_given_off_less_taken_up": {"H2(g)": -0.68, "Al(CH3)3(g)": 0.16, "CH2NH(g)": 0.15, "HCN(g)": 0.067, "C2H6(g)": 0.021, "CH3CHNCH3(g)": 0.0065, "CH4(g)": 0.0064}, "left_after_its_purge": {"CH3N*": 2.0, "Al(CH3)*": 1.8, "CN*": 1.7, "C2H2*": 1.1, "NH*": 0.31, "CH2N*": 0.24}, "change_in_solids": {}}], "atoms_still_piling_up_in_each_cycle": {"H": 0.022, "N": 0.0054}}, "simulated_window_up_to_400_°C": {"rev-vdW-DF2": "none", "r²SCAN+rVV10": "none", "optB88-vdW": "none", "RPBE": "none", "agreement": "No functional has one.", "rev-vdW-DF2, if every adsorbate crowds every other": "none", "self-limited growth, without the window's other conditions": {"rev-vdW-DF2": "50 to 75 °C", "r²SCAN+rVV10": "50 to 350 °C", "optB88-vdW": "50 to 125 °C", "RPBE": "50 and 150 to 175 °C"}}}